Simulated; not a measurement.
{"formula": "La2AgInS5", "space_group": "Cmc2_1", "property": "spin–orbit splittings at the band edges", "method": {"name": "r²SCAN with spin–orbit coupling", "program": "dft", "known_error": "In our tests on 11 semiconductors with no atom heavier than tellurium, r²SCAN's split-off energies were typically 5% under the measured ones (in Carrier and Wei, arXiv:cond-mat/0403409), while its gaps are usually too narrow, and its spin splittings have had only one test against measurement (Sakano et al., arXiv:1205.3005)."}, "notes": ["The bands, and so the gap, were made self-consistent with spin–orbit coupling, with no atom moved.", "The remaining notes are on the crystal's structure and ground state.", "r²SCAN puts Cu's and Ag's filled d levels too high, so such a compound's gap is typically 0.6 to 1.1 eV too narrow, and can close."], "values": {"r²SCAN_gap_without_the_coupling_eV": 1.71, "r²SCAN_gap_with_the_coupling_eV": 1.71, "valence_top_at": "Γ", "conduction_bottom_at": "Γ", "valence_spin_splitting_meV": 0, "valence_spin_splitting_coefficient_α_eV_Å": "under 0.05", "conduction_spin_splitting_meV": 0, "conduction_spin_splitting_coefficient_α_eV_Å": "under 0.05"}, "structure": {"cell": {"a": 4.091, "b": 17.466, "c": 11.437}, "sites": [["Ag", "4a", 0, 0.2283, 0], ["La", "4a", 0, 0.1166, 0.2901], ["La", "4a", 0, 0.1264, 0.67], ["In", "4a", 0, 0.4131, 0.4665], ["S", "4a", 0, 0.0313, 0.0553], ["S", "4a", 0, 0.3, 0.3269], ["S", "4a", 0, 0.3071, 0.6462], ["S", "4a", 0, 0.3691, 0.9837], ["S", "4a", 0, 0.4872, 0.2716]], "relaxed_in": "r²SCAN", "starting_structure": "a calculated one from the Alexandria database"}, "ground_state": {"method": "r²SCAN", "program": "dft", "energy_above_hull_meV_per_atom": 34, "magnetic_order": "none"}, "notes_on_the_results": {"notes": ["Without the coupling, neither edge is a threefold level that lies clear of the other bands, so no split-off energy is given.", "Spins at the valence edge: the band's two branches lie within 1 meV of each other. Near Γ they have no splitting that is linear in k, or one with a coefficient under 0.05 eV Å. The fit gives about 0.040, which is too small to be resolved here.", "Spins at the conduction edge: the band's two branches lie within 1 meV of each other. Near Γ they have no splitting that is linear in k, or one with a coefficient under 0.05 eV Å. The fit gives about 0.047, which is too small to be resolved here."]}, "run_times": {"this_property": ["r²SCAN+SOC single point with band energies (18 atoms, 24 k-points, with a search for the band edges over many further k-points): 2.3 min on 16 vCPUs (AMD EPYC)."]}}